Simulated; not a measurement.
{"formula": "OsAl2", "space_group": "I4/mmm", "property": "relaxed structure and ground state", "method": {"name": "r²SCAN", "program": "dft", "spin_orbit_shift_from": {"band gap": "r²SCAN+SOC", "formation energy": "r²SCAN+SOC"}, "in_general": "The crystal is relaxed with density functional theory in a plane-wave PAW code, using r²SCAN, a meta-GGA functional, with spin. DFT starts from a learned potential's guess (PET-MAD or PET-OMat) where that lies near the starting structure, and from the starting structure too where the guess goes far. A few collinear magnetic orders are tried wherever a moment survives, and the relaxation keeps the starting symmetry unless such an order lowers it. All this is at 0 K, for perfectly ordered crystals, without zero-point energy, spin–orbit coupling, a Hubbard U or long-range dispersion forces."}, "values": {"volume_Å3_per_atom": 13.8, "density_g_per_cm3": 9.79, "formation_energy_eV_per_atom": -0.632, "cohesive_energy_eV_per_atom": 5.73, "band_gap_eV": 0.46, "least_direct_gap_eV": 1.46, "formation_energy_with_spin_orbit_eV_per_atom": -0.611, "band_gap_with_spin_orbit_eV": 0.52, "magnetic_order": "none"}, "structure": {"cell": {"a": 3.157, "c": 8.31}, "sites": [["Os", "2a", 0, 0, 0], ["Al", "4e", 0, 0, 0.3387]], "relaxed_in": "r²SCAN", "starting_structure": "a calculated one from the Materials Project", "before_relaxation": {"space_group": "I4/mmm", "cell": {"a": 3.155, "c": 8.303}, "sites": [["Os", "2a", 0, 0, 0], ["Al", "4e", 0, 0, 0.3387]]}}, "notes_on_the_results": {"notes": ["Relaxed OsAl₂: space group I4/mmm, 3 atoms in the primitive cell, 13.80 Å³ per atom, 9.79 g/cm³", "Neighbours: Os has 10 Al (8 at 2.60 and 2 at 2.81 Å) and 4 Os at 3.16 Å. Al has 5 Os (4 at 2.60 and 1 at 2.81 Å) and 5 Al at 2.68 Å.", "Formation energy: −0.632 eV per atom, from hcp Os (space group P6_3/mmc) and fcc Al (space group Fm-3m).", "Cohesive energy: 5.73 eV per atom, from free atoms. The elements' own are Os 8.12, Al 3.59. The calculated values leave out spin–orbit coupling, which lowers the cohesive energy of this crystal by 0.13 eV per atom, to 5.60. That estimate combines the change in its formation energy with those in the elements' own cohesive energies.", "Magnetism: no moments survive from a start with parallel spins.", "Band gap (r²SCAN): 0.46 eV, indirect, from a point near k = (0.22, 0.22, 0) to a point near k = (0.31, 0.31, 1). The least direct gap is 1.46 eV, at a point near k = (0.5, 0.37, 0.5). Here k is in the reciprocal axes of the conventional cell.", "Band gap in r²SCAN, with spin–orbit coupling: 0.52 eV, against 0.46 eV without it. With it the least direct gap is 1.46 eV.", "In r²SCAN the coupling raises the formation energy by 0.021 eV per atom, to −0.611."]}, "run_times": {"this_calculation": ["r²SCAN single point, 4 runs (3 atoms): from 3 s (864 k-points) to 10 s (1,152 k-points) on 4 vCPUs (Intel Xeon), summing to 24 s.", "r²SCAN relaxation (3 atoms, 512 k-points, 6 steps): 5 s on 4 vCPUs (Intel Xeon).", "r²SCAN single point with band energies, 3 runs (3 atoms, 512 k-points): from 6 s (bands at 51 k-points) to 12 s (bands at 286 k-points) on 4 vCPUs (Intel Xeon), summing to 26 s.", "r²SCAN+SOC single point with band energies (3 atoms, 256 k-points, bands at 13 k-points): 20 s on 4 vCPUs (Intel Xeon).", "Together these used 5.0 vCPU-minutes."]}}